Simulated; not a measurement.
{"formula": "AlP", "space_group": "F-43m", "property": "an error bar on a formation energy", "method": {"name": "BEEF-vdW's ensemble, starting from the crystal as relaxed in r²SCAN", "program": "VASP 6.6.1", "settings": {"compare": "elements"}, "run_in": "BEEF-vdW", "as_run": ["Energies in BEEF-vdW, by VASP. Each spread is one standard deviation over its ensemble of functionals, with the structures and densities held.", "The crystal was relaxed again in BEEF-vdW, and its volume grew by 1.5%."], "by_quantity": ["formation energy: BEEF-vdW, with its ensemble's spread"], "in_general": "The crystal, its elements and competing phases are relaxed in BEEF-vdW, a trained functional with an ensemble of variants (Wellendorff et al., 2012). Of our 124 nonmagnetic compounds, 65% had a measured enthalpy within one spread. BEEF-vdW's formation enthalpies were 0.18 eV per atom too shallow for insulators, 0.12 for carbides, nitrides and borides, and about right for intermetallics. The spread misses errors that all variants share, as in NiO. VASP gives the energies, their parts, forces and stresses, and ASE makes the ensemble's members from the parts. Our own scripts step the structures to their minima, take differences between phases, and work out the members' spread and shares."}, "notes": ["Energies in BEEF-vdW, by VASP. Each spread is one standard deviation over its ensemble of functionals, with the structures and densities held.", "It wasn't set against any competing phase."], "values": {"formation_energy_in_BEEF-vdW_in_eV_per_atom": -0.668, "spread_of_the_formation_energy_over_BEEF-vdW's_ensemble_in_eV_per_atom": 0.205}, "structure": {"cell": {"a": 5.479}, "sites": [["Al", "4a", 0, 0, 0], ["P", "4c", 0.25, 0.25, 0.25]], "relaxed_in": "r²SCAN", "starting_structure": "a measured one from the Crystallography Open Database"}, "notes_on_the_results": {"notes": ["The crystal was relaxed again in BEEF-vdW, and its volume grew by 1.5%.", "Formation energy: −0.668 eV per atom, with a spread of 0.205, from fcc Al (space group Fm-3m) and black P (space group Cmce; measured enthalpies start from red P or else from white P, which lies higher)."], "on_the_method": {"uncertainty_of_the_calculation": {"formation energy": "0.2 eV per atom"}}}, "run_times": {"this_calculation": ["VASP, BEEF-vdW single point, 2 runs (2 atoms): 6 s (5×5×5 k-mesh, light settings) and 8 s (8×8×8 k-mesh) on 16 vCPUs (AMD EPYC).", "The learned potential PET-OMat, finite-difference Hessian to precondition DFT's relaxation (2 atoms): 8 s on 4 vCPUs (Intel Xeon).", "VASP, BEEF-vdW relaxation (2 atoms, 5×5×5 k-mesh, 3 steps): 20 s on 16 vCPUs (AMD EPYC).", "VASP, BEEF-vdW single point with its error ensemble, 3 runs: from 10 s (2 atoms, 8×8×8 k-mesh) to 27 s (4 atoms, 216 k-points) on 16 vCPUs (AMD EPYC), summing to 53 s.", "Together these used 24 vCPU-minutes."]}}